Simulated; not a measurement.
{"formula": "TlSbS2", "space_group": "P-1", "property": "the band gap in LAK, TASK, mTASK or HLE17, semilocal stand-ins for a hybrid", "method": {"name": "a meta-GGA made for gaps, starting from the crystal as relaxed in r²SCAN+rVV10", "program": "VASP 6.6.1", "settings": {"functional": "TASK"}, "run_in": "TASK", "in_general": "Each meta-GGA is self-consistent on the ground state's structure and magnetic order, without spin–orbit coupling. Against measured gaps, our mean signed errors for s–p semiconductors and for insulators over 4.5 eV were: TASK +0.1 and −0.5 eV, mTASK +0.4 and +0.5, LAK −0.2 and −2.4, HLE17 −0.3 and −1.7, and r²SCAN −0.6 and −2.5. All were low for oxides with empty d shells, and TASK averaged −0.7 in oxides and fluorides. VASP gives the levels, and our own scripts find the band edges. Any check in GPAW calls Libxc through a wrapper of our own for LAK and HLE17, and makes some of its PAW files afresh.", "caveats": ["With Tl, Pb or Bi, TASK's gaps lay 0.9 eV over the measured ones on average in our 15 tests, partly for want of spin–orbit coupling."]}, "notes": ["With Tl, Pb or Bi, TASK's gaps lay 0.9 eV over the measured ones on average in our 15 tests, partly for want of spin–orbit coupling."], "values": {"band_gap_in_TASK_in_eV": 2.15, "excess_of_the_least_direct_gap_over_the_band_gap_in_TASK_in_eV": 0.05}, "structure": {"cell": {"a": 6.148, "b": 6.319, "c": 11.78, "alpha": 101.37, "beta": 97.6, "gamma": 104.03}, "sites": [["Tl", "2i", 0.0606, 0.3087, 0.1613], ["Tl", "2i", 0.3987, 0.7169, 0.5841], ["Sb", "2i", 0.095, 0.2168, 0.6556], ["Sb", "2i", 0.468, 0.7854, 0.0939], ["S", "2i", 0.0877, 0.1824, 0.4058], ["S", "2i", 0.1271, 0.2134, 0.8803], ["S", "2i", 0.4863, 0.8125, 0.8613], ["S", "2i", 0.499, 0.7795, 0.3251]], "relaxed_in": "r²SCAN+rVV10", "starting_structure": "a measured one from the Crystallography Open Database"}, "notes_on_the_results": {"notes": ["Band gap in TASK, by VASP, on the structure that r²SCAN+rVV10 gave: 2.15 eV, indirect, from a point near k = (−0.43, 0.16, 0.15) to the zone-boundary point k = (0.5, 0, −0.5). At their nearest, the two edges' k-points lie 0.24 Å⁻¹ apart. The least direct gap is 2.20 eV, at a point near k = (−0.46, 0.1, 0.18). Here k is in the reciprocal axes of the conventional cell.", "Band gap in r²SCAN+rVV10 itself, by our DFT code in the ground state: 1.50 eV, indirect, from a point near k = (−0.43, 0.15, 0.15) to a point near k = (−0.46, 0.06, 0.21)."]}, "run_times": {"this_calculation": ["VASP, TASK ground state and band-edge search (16 atoms, 24 k-points): 19 min on 16 vCPUs (AMD EPYC)."]}}